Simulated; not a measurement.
{"formula": "Na3InCl6", "space_group": "P-31c", "property": "lattice thermal conductivity", "of": {"temperature_K": 600}, "method": {"name": "the phonons' Boltzmann equation with three-phonon, four-phonon and isotope scattering, and wave-like tunnelling between branches, on forces from r²SCAN+rVV10", "program": "The DFT code, phono3py 4.13 and FourPhonon 1.3, with our own scripts for the force constants", "known_error": "In our tests near 300 K, some in PBEsol, crystals that were too anharmonic for this method or had imaginary modes came out at 0.3 to 4 times the measured value."}, "notes": ["The crystal is taken as perfectly ordered, and any mixing of its elements on one kind of site, as in a solid solution, would usually lower the conductivity, and greatly if their masses differ widely.", "An element's sites are numbered in the order in which the structure lists them.", "Wavevectors q are in the reciprocal axes of the conventional cell.", "The remaining notes are on the crystal's structure and ground state.", "The gap of a halide in r²SCAN+rVV10 is typically 25 to 35% too narrow, by our tests."], "caution": "Some of these results are doubtful; see the notes after them.", "values": {"conductivity_W_per_m_K": null}, "structure": {"cell": {"a": 6.825, "c": 12.326}, "sites": [["Na", "2a", 0, 0, 0.25], ["Na", "4f", "1/3", "2/3", 0.5377], ["In", "2c", "1/3", "2/3", 0.25], ["Cl", "12i", 0.0444, 0.3608, 0.1279]], "relaxed_in": "r²SCAN+rVV10", "starting_structure": "a calculated one from the Materials Project"}, "ground_state": {"method": "r²SCAN+rVV10", "program": "dft", "energy_above_hull_meV_per_atom": 0, "magnetic_order": "none"}, "notes_on_the_results": {"notes": ["The conductivity isn't settled, since in displacements as large as thermal motion's at 600 K the cubic forces are 39.7% of the harmonic ones, and we trust force constants of the lattice at rest only up to 30%. The fitted force constants give no imaginary phonon.", "Its phonons' widths are on average 15.0% of their frequencies, counting none as over 100%, where we trust this perturbation theory only up to 8%. Without four-phonon scattering, whose calculated rates are unsure once they are so high, the mean width would be 9.7%. The solution itself came to 0.59 W/(m K), as a mean over directions. That and the figures below may be far off, and count as no values. In our tests, crystals that were too anharmonic mostly came out at 0.4 to 0.9 times their measured conductivities, but CuI at 4 times. The force constants were fitted to the forces in 70 randomly displaced supercells, with Born charges found by perturbation theory with r²SCAN.", "By direction, the solution came to 0.58 W/(m K) in the plane of a and b, and 0.62 along c.", "The heat capacity is 1.64 MJ/(m³ K). In displacements as large as classical thermal motion's, the cubic forces are 40% of the harmonic ones. The strongest bonds set that figure, which says little of a loosely held atom. Over all the modes, most of which carry little heat, the phonons' widths are on average 15.0% of their frequencies, and would be 9.7% without four-phonon scattering. Four-phonon collisions make 25% of the scattering of those that carry the heat.", "Half of the heat is carried by phonons below 28 cm⁻¹, and nine tenths below 112, in a spectrum that reaches 294 and whose widest gap runs from 232 to 256. Half is carried by free paths of over 6.7 nm, in modes that hold 0.58% of the heat capacity. Half is carried by phonons that are faster than 1.6 km/s, and half by those that live longer than 3.7 ps. These medians follow whichever modes still carry the heat, so more scattering can raise them.", "By frequency, in steps of 20 cm⁻¹ from zero, the shares of the heat are 28, 41, 11, 4, 4, 3, 3 and 2%, with 4% above 160. By branch, counted from the lowest at each wavevector, the first 6 carry 21, 24, 25, 4, 5 and 1%, and the other 54 together 20%.", "These are the 8 modes with the largest shares of the heat on this mesh of 405 wavevectors, each with its number of equivalent wavevectors, its frequency, speed and lifetime, and their joint share: branch 3 at q = (1/9, 0, 0), ×6, 22 cm⁻¹, 3.3 km/s, 8.5 ps, 8.0%; branch 2 at q = (1/9, 0, 1/5), ×12, 15 cm⁻¹, 1.8 km/s, 17 ps, 7.7%; branch 3 at q = (1/9, 0, 1/5), ×12, 29 cm⁻¹, 3.2 km/s, 3.7 ps, 5.2%; branch 3 at q = (0, 0, 1/5), ×2, 20 cm⁻¹, 3.5 km/s, 15 ps, 4.7%; branch 1 at q = (1/9, 0, 0), ×6, 10 cm⁻¹, 1.6 km/s, 21 ps, 4.7%; branch 1 at q = (1/9, 0, 1/5), ×12, 15 cm⁻¹, 1.8 km/s, 7.5 ps, 3.2%; branch 2 at q = (1/9, 0, 0), ×6, 12 cm⁻¹, 1.9 km/s, 9.6 ps, 3.1%; branch 2 at q = (1/9, 0, 2/5), ×12, 24 cm⁻¹, 1.8 km/s, 4.3 ps, 1.5%. The modes nearest Γ also stand for the longer waves that the mesh misses, so their shares, and those of the lowest frequencies, depend on the mesh. The four-phonon rates are sampled at random, so the lifetime and share of a mode that is scattered mostly that way can be far off.", "It would be 16% higher without four-phonon scattering, the same with one isotope of each element, and the same by relaxation times, which treat every collision as resisting the flow. Tunnelling between modes gives 54% of it, or 0.32 W/(m K), which is left out of the shares of the heat above. Our own correction for the longest sound waves, which phono3py's mesh samples poorly, gives 7% of the conductivity. In grains of 100 nm, whose walls scatter every phonon, it is 0.56 W/(m K), or 95% as much. That includes 0.32 W/(m K) of tunnelling, which was calculated again with the walls' scattering added to the modes' widths. Of the heat in those grains, tunnelling aside, half is carried below 29 cm⁻¹ and nine tenths below 119, and the lowest three branches carry 66%. With tunnelling, the conductivity within such a grain is 0.55 W/(m K) along a, 0.55 along b and 0.58 along c. Tunnelling isn't calculated again for the mean values without four-phonon scattering and with one isotope of each element, but is held at 0.32 W/(m K).", "By the fitted force constants, the lowest optical mode at Γ is 43 cm⁻¹, moving the atoms mostly perpendicular to c, with 47% of its kinetic energy on Cl and 45% on In; and the lowest mode of the waves that double the cell, at A, is 26 cm⁻¹, moving the atoms mostly perpendicular to c, with 53% of its kinetic energy on Cl, 32% on In and 15% on Na (10% on Na2). Under 40 cm⁻¹ the fit can be off by tens of cm⁻¹, and can hide a weak instability. A mode can be low because its atoms are heavy, so these shares needn't show which atom is held most loosely.", "At 600 K its phonons are strongly damped. Heat then also shifts their frequencies, which is left out, and can change the value by a third or more.", "A separate calculation of its harmonic spectrum, by frozen waves, found no imaginary mode at its own wavevectors."]}, "run_times": {"this_property": ["Drawing of randomly displaced supercells: 2 s on 4 vCPUs (AMD EPYC).", "r²SCAN+rVV10 single point, 72 runs: from 6 s (60 atoms, 2 k-points) to 30 s (80 atoms, 2 k-points) on 16 vCPUs (AMD EPYC), summing to 13 min.", "r²SCAN+rVV10 single point, 2 runs (60 atoms, 1 k-point): 15 to 16 s each on 4 vCPUs (AMD EPYC).", "r²SCAN DFPT permittivity and Born charges with their ground state (20 atoms, 32 k-points, further k-points of its own for the field's response): 16 s on 16 vCPUs (AMD EPYC).", "phono3py and FourPhonon, phonon Boltzmann transport with three-phonon scattering and randomly sampled four-phonon processes, after a fit of force constants to given forces (20 atoms, 405 three-phonon q-points): 6.9 min on 16 vCPUs (AMD EPYC).", "Together these used 5.5 vCPU-hours."]}}